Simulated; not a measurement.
{"formula": "Ca3V2O8", "space_group": "C2/m", "property": "core-level binding energy in X-ray photoemission", "of": {"line": "V 2p3/2"}, "method": {"name": "HSE06 without the valence electrons' spin–orbit coupling, with a core electron taken out of one atom in a supercell of 52 atoms, and the valence electrons relaxed (ΔSCF)", "program": "dft", "known_error": "In our tests without moments, this calculation in HSE06 put 15 measured lines of elements past Ti too low by 0.4 to 2.8 eV, so only differences between one element's crystals should be set against measurements."}, "notes": ["The hole leaves the supercell charged. The DFT code adds 0.64 eV for its periodic images, with the electrons' permittivity of 3.6 to 3.8 that it gives in r²SCAN.", "Counted from the valence band's top, an energy tells as much of that top as of the atom's charge, and a spectrum that is counted from the Fermi level would lie higher.", "The energies are the calculation's own, with no measured line to set their scale. In the supercell, the DFT code's search for a lower state of the electrons was off. Satellites, vibrations and surfaces are left out.", "The remaining notes are on the crystal's structure and ground state.", "In our tests on thirteen oxides of pentavalent V, the gap in r²SCAN was from 13% narrower than the measured one to 30% wider, and more often wider."], "values": {"binding_energy_from_the_valence_band_top_eV": 513.85, "counted_from": "the valence band's top"}, "structure": {"cell": {"a": 9.819, "b": 5.498, "c": 6.838, "beta": 114.37}, "sites": [["Ca", "2a", 0, 0, 0], ["Ca", "4i", 0.1763, 0, 0.5851], ["V", "4i", 0.3943, 0, 0.2079], ["O", "4i", 0.2577, 0, 0.3055], ["O", "4i", 0.3177, 0, 0.9387], ["O", "8j", -0.0013, 0.2407, 0.2947]], "relaxed_in": "r²SCAN", "starting_structure": "a calculated one from the Materials Project"}, "ground_state": {"method": "r²SCAN", "program": "dft", "energy_above_hull_meV_per_atom": 0, "magnetic_order": "none"}, "notes_on_the_results": {"notes": ["The same calculation in plain r²SCAN gives 516.97 eV. Part of that difference is the core's own, and alike in all of the element's crystals.", "The energies include +0.05 eV, by which a finer search of the k-points moves their zero in the ground state's own functional."]}, "run_times": {"this_property": ["HSE06 single point (13 atoms, 36 k-points): 66 s on 16 vCPUs (Intel Xeon).", "r²SCAN DFPT permittivity and Born charges with their ground state (13 atoms, 60 k-points): 1.7 min on 16 vCPUs (AMD EPYC).", "pydefect, image-charge correction: 2 s on 4 vCPUs (AMD EPYC).", "HSE06 ΔSCF core-level binding energy from a ground state and a spin-polarised core-hole run (52 atoms, 9 k-points): 11 min on 16 vCPUs (AMD EPYC).", "r²SCAN single point (13 atoms, 36 k-points): 3 s on 4 vCPUs (AMD EPYC).", "r²SCAN ΔSCF core-level binding energy from a ground state and a spin-polarised core-hole run (52 atoms, 9 k-points): 37 s on 16 vCPUs (AMD EPYC).", "Together these used 3.9 vCPU-hours."]}}